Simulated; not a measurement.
{"formula": "TiAl3", "space_group": "I4/mmm", "property": "relaxed structure and ground state", "method": {"name": "r²SCAN0", "program": "dft", "in_general": "The crystal is relaxed with density functional theory in a plane-wave PAW code, using r²SCAN0, a hybrid of r²SCAN with a quarter of exact exchange, with spin. DFT starts from a learned potential's guess (PET-MAD or PET-OMat) where that lies near the starting structure, and from the starting structure too where the guess goes far. A few collinear magnetic orders are tried wherever a moment survives, and the relaxation keeps the starting symmetry unless such an order lowers it. All this is at 0 K, for perfectly ordered crystals, without zero-point energy, spin–orbit coupling, a Hubbard U or long-range dispersion forces. Here r²SCAN relaxes each crystal first and searches its magnetic orders. r²SCAN0 then relaxes it again on a coarser k-mesh, and its energy is corrected to the usual mesh by the change that r²SCAN shows between the two. In HSE06, where we tested it, that leaves an error of about 2 meV per atom in an insulator, and up to 20 in a metal. Where both functionals give a crystal no moments and a gap of over 0.15 eV, and r²SCAN shows that the coarser mesh displaces its structure, that is corrected in the same way."}, "notes": ["r²SCAN0 began from r²SCAN's result, and ran on a coarser k-mesh. Its energy is corrected to the usual mesh by the change that r²SCAN shows between the two, which in a metal leaves it uncertain by 5 to 20 meV per atom."], "values": {"volume_Å3_per_atom": 15.46, "density_g_per_cm3": 3.46, "band_gap_eV": 0.0, "magnetic_order": "none"}, "structure": {"cell": {"a": 3.798, "c": 8.573}, "sites": [["Ti", "2a", 0, 0, 0], ["Al", "2b", 0, 0, 0.5], ["Al", "4d", 0, 0.5, 0.25]], "relaxed_in": "r²SCAN0", "starting_structure": "a calculated one from the Materials Project", "before_relaxation": {"space_group": "I4/mmm", "cell": {"a": 3.822, "c": 8.561}, "sites": [["Ti", "2a", 0, 0, 0], ["Al", "2b", 0, 0, 0.5], ["Al", "4d", 0, 0.5, 0.25]]}}, "notes_on_the_results": {"notes": ["Relaxed TiAl₃: space group I4/mmm, 4 atoms in the primitive cell, 15.46 Å³ per atom, 3.46 g/cm³", "Neighbours: Ti has 12 Al (4 at 2.69 and 8 at 2.86 Å) [cuboctahedron]. Al1 has 4 Ti at 2.69 Å and 8 Al at 2.86 Å [cuboctahedron]. Al2 has 8 Al (4 at 2.69 and 4 at 2.86 Å) and 4 Ti at 2.86 Å [cuboctahedron]. The shortest Ti–Ti distance is 3.80 Å.", "Formation energy: −0.469 eV per atom, from ω-Ti (space group P6/mmm; r²SCAN0 puts this form 25 meV per atom lower than hcp Ti) and fcc Al (space group Fm-3m).", "Magnetism: no moments. No lower state with moments came from a search in r²SCAN, or from a start with high spins in r²SCAN0.", "r²SCAN had relaxed the crystal to 15.65 Å³ per atom.", "Band gap (r²SCAN0): none, so it is a metal."]}, "run_times": {"this_calculation": ["r²SCAN single point, 9 runs: from 3 s (4 atoms, 147 k-points, spin-polarised) to 10 s (8 atoms, 256 k-points, spin-polarised, light settings) on 4 vCPUs, summing to 47 s.", "r²SCAN relaxation, 2 runs (4 atoms): 6 s (600 k-points, 4 steps) and 12 s (3,456 k-points, 5 steps) on 4 vCPUs.", "r²SCAN0 single point, 3 runs (4 atoms, 432 k-points): from 21 s to 88 s (spin-polarised) on 16 vCPUs, summing to 3.0 min.", "r²SCAN0 relaxation (4 atoms, 432 k-points, 5 steps): 69 s on 16 vCPUs (AMD EPYC).", "Together these used 72 vCPU-minutes."]}}